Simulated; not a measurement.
{"material": "amorphous SiO₂/largely crystalline HfO₂ with an oxide layer of 75% Ge and 25% Y", "family": "dipole layers between amorphous silica and largely crystalline hafnia", "design": {"dopant": "Ge", "codopant": "Y", "share": 25}, "added_cations_1e14_per_cm2": {"Ge": 5.44, "Y": 1.81}, "method": "Learned potentials made this structure. NEP89 quenched the two films, and PET-MAD relaxed them, and then, with every mass set to 25 u, melted the middle of the stack at 5000 K, held it at 3200 K for 4.5 ps, cooled it to 1400 K in 9 ps and then to 100 K, and relaxed it. r²SCAN at 500 eV (PAW, Γ point, dipole correction) then relaxed it for up to 12 steps, towards 0.12 eV/Å. Atoms tagged 0 stayed where the potentials put them, and those tagged 2 moved as one body. The undoped stacks' and crystalline oxides' values were calculated beforehand in the DFT code, with the same PAW files. A threshold shift is the vacuum step of a blank, which is the same stack with a layer of HfO₂, less this stack's.", "check_against_measurements": "This method missed its check: for six elements, differences between mean shifts were 0.32 V off, where 0.25 was allowed and predicting no change gives 0.44. That supports a large change's direction, and not its size. The other quantities are unchecked. No measured shift was compared for Ge. Measured with Y alone, in other stacks: −0.14 V for 0.1 nm of its oxide, and −0.22 V for 0.7 nm (Zheng et al., IEEE Transactions on Electron Devices, 2022).", "limits": "There is no silicon channel, gate metal or fixed charge, and the layer was put at the interface by hand. The potentials have no explicit long-range electrostatics. PET-MAD's energies favour large dipoles more than r²SCAN's do, so it probably exaggerates differences between layers. The slab's free faces can set its gap. The melt's height is fixed by an assumed volume for each oxide, which the added thickness mostly repeats.", "note": "This is one small glass. Its step scatters from glass to glass by 0.6 to 1.2 V, depending on the layer, so only the mean of many is a prediction. A state's shares are as the DFT code divides it among the atoms, and another division would give other shares.", "zero_of_the_shifts": "The blank only adds HfO₂ to HfO₂, which should shift nothing, yet its vacuum step lies 0.26 ± 0.05 V from that of the stack with no layer, for an unknown cause. So the zero of these shifts is unsure by about that much, and those from the blank were mostly more negative than the measured ones. This layer's mean shift is negative from the blank and positive from the stack with no layer, so the calculation doesn't show which way it moves a threshold.", "threshold_shift_of_all_cells_V": {"mean": -0.084, "standard_error": 0.071, "cells": 126, "mean_from_the_stack_with_no_layer": 0.177}, "r2SCAN": {"vacuum_step_hafnia_less_silica_eV": -2.239, "slab_gap_eV": 3.628, "highest_filled_state_shares": {"O": 0.95, "Si": 0.03, "Hf": 0.0, "Ge": 0.0, "Y": 0.02}, "lowest_empty_state_shares": {"O": 0.56, "Si": 0.01, "Hf": 0.13, "Ge": 0.27, "Y": 0.01}, "threshold_shift_V": 0.811, "largest_force_left_eV_per_angstrom": 0.107, "dopants": {"Ge": {"effective_coordination_number": 4.0, "oxygen_bond_angstrom": 1.76, "share_of_its_oxygens_on_Si": 0.42, "share_of_its_oxygens_on_Hf": 0.42}, "Y": {"effective_coordination_number": 3.82, "oxygen_bond_angstrom": 2.207, "share_of_its_oxygens_on_Si": 0.71, "share_of_its_oxygens_on_Hf": 0.29}}, "Si_O_Si_bridges": 41, "oxygens_on_one_Si": 14, "O_O_bonds": 0}, "structure_from_the_learned_potentials": {"cell_angstrom": [10.5, 10.5, 29.0], "elements": "O Si Si Si O O O Si O O O Si Si O Si O Si Si Si O Si O O Si O O O Si Si O O O O O Si O O Si O O Si O O O O Si O O Si O O O O Si O Si O O O Si Si O O Si O O O O O O O O O O O O O O O Hf O O O Hf O O O Hf O O Hf O Hf O O O O Hf O O O Hf O O Hf O O Hf Hf Hf O O O Hf O Hf O O O O O Hf Hf Hf Hf O O O Hf Hf O O Hf O O O Hf Hf Hf O Hf O O O Ge Ge O O O O Ge O Ge Y O O O O O Ge Y O Ge O O O O", "tags": "00111100000110111001000110100110001110100111110011010100111110001101111012212111111212121221211121122221122121122121221212122111122212221121222111111111111111111111111", "positions_angstrom": [[3.377, 3.662, 5.827], [4.443, 4.417, 6.811], [7.119, 6.521, 9.0], [0.203, 8.954, 15.888], [5.651, 5.535, 12.68], [1.349, 6.794, 12.012], [4.053, 10.207, 8.276], [3.452, 9.07, 7.273], [10.32, 10.194, 5.641], [0.429, 7.787, 6.924], [9.6, 4.135, 7.138], [3.222, 10.135, 12.176], [4.77, 0.202, 9.631], [0.727, 4.237, 5.183], [9.415, 1.048, 15.113], [2.298, 3.39, 10.217], [0.895, 8.141, 11.263], [1.226, 7.245, 8.272], [0.24, 4.218, 8.257], [2.585, 4.713, 12.754], [5.361, 7.169, 6.755], [0.87, 9.965, 8.095], [9.397, 2.346, 5.15], [8.446, 7.873, 11.296], [0.74, 1.289, 9.972], [4.699, 8.564, 6.369], [7.65, 1.339, 11.439], [9.644, 3.925, 5.552], [10.428, 0.563, 8.771], [1.89, 9.318, 11.729], [9.033, 0.042, 9.492], [4.219, 6.012, 6.688], [7.773, 5.666, 7.783], [6.551, 6.678, 5.763], [0.855, 2.789, 10.578], [3.819, 6.431, 11.218], [7.821, 3.686, 12.545], [0.819, 9.331, 6.595], [6.982, 4.299, 18.136], [2.749, 7.837, 8.11], [1.814, 3.294, 6.03], [8.314, 7.302, 9.759], [0.486, 2.935, 12.154], [2.112, 3.058, 14.631], [10.33, 10.224, 14.932], [2.805, 6.302, 12.514], [6.019, 4.172, 6.418], [0.948, 5.666, 8.368], [7.682, 0.072, 10.432], [6.381, 0.126, 9.464], [9.992, 1.498, 7.517], [9.887, 8.466, 11.703], [1.41, 1.772, 5.62], [3.824, 3.228, 9.743], [2.364, 9.515, 6.145], [7.235, 5.285, 6.273], [4.306, 9.905, 10.968], [10.286, 3.684, 9.701], [0.771, 7.861, 9.685], [7.42, 2.118, 12.856], [5.103, 5.435, 11.171], [4.112, 3.984, 8.336], [5.928, 7.349, 8.283], [10.37, 1.303, 5.936], [4.712, 3.914, 10.885], [6.922, 1.385, 18.322], [1.483, 3.366, 7.628], [7.516, 9.203, 11.326], [4.297, 1.722, 9.686], [5.998, 1.895, 13.564], [6.324, 5.726, 10.156], [8.346, 4.826, 5.157], [1.286, 5.593, 16.323], [3.434, 5.32, 22.033], [10.433, 0.069, 22.03], [7.012, 9.429, 17.953], [6.932, 7.847, 21.842], [5.277, 9.201, 19.945], [1.717, 3.994, 19.938], [3.428, 7.913, 19.647], [5.291, 6.686, 20.061], [1.638, 1.46, 20.255], [3.714, 9.124, 17.952], [10.434, 3.846, 23.418], [1.665, 9.161, 19.511], [8.682, 2.552, 23.79], [8.749, 1.412, 20.12], [1.683, 1.183, 22.312], [3.822, 9.712, 13.685], [5.182, 7.805, 23.798], [3.434, 3.844, 23.415], [8.616, 1.515, 13.833], [5.185, 1.182, 22.312], [8.822, 5.93, 16.526], [1.722, 6.73, 20.197], [8.612, 3.893, 20.058], [3.432, 2.593, 21.829], [8.78, 0.271, 18.433], [5.174, 1.469, 20.191], [1.687, 4.992, 23.849], [3.433, 0.066, 22.026], [8.683, 6.438, 22.33], [1.682, 2.552, 23.783], [4.87, 3.898, 19.365], [5.358, 5.602, 18.314], [8.684, 10.249, 23.846], [10.434, 5.322, 22.037], [7.032, 8.102, 19.738], [10.432, 9.102, 23.425], [1.911, 10.335, 17.822], [3.397, 6.313, 18.28], [5.183, 2.551, 23.784], [10.426, 2.597, 21.831], [1.532, 5.297, 18.335], [5.184, 4.991, 23.848], [0.005, 8.027, 19.764], [10.424, 7.849, 21.843], [8.681, 7.806, 23.804], [3.248, 7.004, 13.876], [6.932, 2.595, 21.83], [1.803, 8.9, 16.224], [8.683, 1.185, 22.315], [6.836, 2.87, 19.669], [5.186, 6.434, 22.326], [6.935, 3.844, 23.418], [7.126, 6.809, 18.165], [3.444, 1.111, 18.376], [7.34, 5.372, 14.723], [5.195, 0.136, 18.553], [3.433, 9.1, 23.421], [6.935, 5.32, 22.034], [1.684, 10.247, 23.843], [10.484, 2.714, 19.726], [5.182, 10.247, 23.844], [1.681, 7.806, 23.796], [8.685, 4.993, 23.85], [8.729, 5.338, 18.635], [3.246, 2.646, 19.715], [6.934, 9.1, 23.424], [10.35, 4.906, 14.069], [1.684, 6.435, 22.326], [6.934, 0.067, 22.03], [3.431, 7.845, 21.841], [8.636, 6.706, 20.23], [10.33, 5.947, 15.493], [6.932, 9.749, 16.183], [8.797, 9.236, 19.774], [5.312, 10.354, 16.101], [0.111, 1.174, 18.252], [10.441, 6.62, 18.414], [1.484, 2.522, 16.197], [10.238, 7.647, 15.077], [1.185, 3.945, 13.398], [3.8, 8.255, 15.397], [2.278, 0.96, 16.1], [8.152, 6.671, 12.342], [7.299, 8.266, 15.349], [2.249, 3.382, 17.532], [10.277, 4.079, 18.199], [7.164, 6.577, 15.968], [4.01, 1.401, 14.269], [8.259, 0.472, 16.222], [7.327, 5.282, 13.008], [5.416, 6.479, 16.378], [10.168, 9.286, 17.431], [2.986, 1.203, 12.446], [10.255, 2.283, 15.771]]}, "structure_after_r2SCAN": {"cell_angstrom": [10.5, 10.5, 29.0], "elements": "O Si Si Si O O O Si O O O Si Si O Si O Si Si Si O Si O O Si O O O Si Si O O O O O Si O O Si O O Si O O O O Si O O Si O O O O Si O Si O O O Si Si O O Si O O O O O O O O O O O O O O O Hf O O O Hf O O O Hf O O Hf O Hf O O O O Hf O O O Hf O O Hf O O Hf Hf Hf O O O Hf O Hf O O O O O Hf Hf Hf Hf O O O Hf Hf O O Hf O O O Hf Hf Hf O Hf O O O Ge Ge O O O O Ge O Ge Y O O O O O Ge Y O Ge O O O O", "tags": "00111100000110111001000110100110001110100111110011010100111110001101111012212111111212121221211121122221122121122121221212122111122212221121222111111111111111111111111", "positions_angstrom": [[3.377, 3.662, 5.827], [4.443, 4.417, 6.811], [7.156, 6.554, 8.98], [0.571, 8.921, 15.692], [5.831, 5.454, 12.67], [1.483, 6.832, 12.004], [4.053, 10.207, 8.276], [3.452, 9.07, 7.273], [10.32, 10.194, 5.641], [0.429, 7.787, 6.924], [9.6, 4.135, 7.138], [3.357, 10.12, 12.13], [4.852, 0.181, 9.581], [0.727, 4.237, 5.183], [9.735, 0.979, 14.921], [2.385, 3.302, 10.198], [0.984, 8.169, 11.261], [1.226, 7.245, 8.272], [0.24, 4.218, 8.257], [2.743, 4.714, 12.633], [5.361, 7.169, 6.755], [0.87, 9.965, 8.095], [9.397, 2.346, 5.15], [8.551, 7.875, 11.248], [0.745, 1.264, 9.972], [4.699, 8.564, 6.369], [7.722, 1.301, 11.352], [9.644, 3.925, 5.552], [10.428, 0.563, 8.771], [1.988, 9.346, 11.727], [9.071, -0.032, 9.465], [4.219, 6.012, 6.688], [7.773, 5.666, 7.783], [6.551, 6.678, 5.763], [0.926, 2.758, 10.549], [3.995, 6.466, 11.22], [8.043, 3.635, 12.405], [0.819, 9.331, 6.595], [7.369, 4.196, 18.006], [2.749, 7.837, 8.11], [1.814, 3.294, 6.03], [8.368, 7.359, 9.697], [0.636, 2.862, 12.142], [2.392, 3.042, 14.537], [10.685, 10.178, 14.722], [2.937, 6.312, 12.466], [6.019, 4.172, 6.418], [0.948, 5.666, 8.368], [7.731, 0.008, 10.39], [6.452, 0.035, 9.399], [9.992, 1.498, 7.517], [9.974, 8.493, 11.7], [1.41, 1.772, 5.62], [3.917, 3.206, 9.736], [2.364, 9.515, 6.145], [7.235, 5.285, 6.273], [4.404, 9.871, 10.908], [10.346, 3.68, 9.722], [0.811, 7.863, 9.697], [7.649, 2.084, 12.769], [5.234, 5.42, 11.17], [4.112, 3.984, 8.336], [5.928, 7.349, 8.283], [10.37, 1.303, 5.936], [4.794, 3.919, 10.87], [7.316, 1.284, 18.15], [1.483, 3.366, 7.628], [7.58, 9.175, 11.337], [4.469, 1.725, 9.667], [6.268, 1.899, 13.561], [6.447, 5.72, 10.159], [8.346, 4.826, 5.157], [1.626, 5.503, 16.187], [3.836, 5.213, 21.872], [10.835, -0.038, 21.869], [7.409, 9.318, 17.79], [7.335, 7.74, 21.682], [5.667, 9.09, 19.77], [2.107, 3.894, 19.792], [3.813, 7.813, 19.479], [5.682, 6.574, 19.915], [2.04, 1.346, 20.093], [4.083, 9.018, 17.788], [10.836, 3.739, 23.258], [2.043, 9.052, 19.34], [9.084, 2.445, 23.629], [9.134, 1.303, 19.958], [2.085, 1.076, 22.152], [4.039, 9.69, 13.596], [5.585, 7.698, 23.637], [3.836, 3.738, 23.255], [8.894, 1.449, 13.67], [5.587, 1.075, 22.152], [9.179, 5.87, 16.397], [2.113, 6.63, 20.047], [9.006, 3.787, 19.91], [3.834, 2.487, 21.668], [9.17, 0.173, 18.253], [5.576, 1.354, 20.028], [2.089, 4.886, 23.689], [3.835, -0.04, 21.866], [9.086, 6.331, 22.169], [2.085, 2.445, 23.622], [5.255, 3.78, 19.211], [5.731, 5.49, 18.173], [9.086, 10.142, 23.686], [10.836, 5.215, 21.876], [7.426, 8.003, 19.576], [10.835, 8.995, 23.264], [2.29, 10.254, 17.663], [3.778, 6.215, 18.137], [5.586, 2.444, 23.624], [10.828, 2.49, 21.671], [1.919, 5.207, 18.179], [5.586, 4.884, 23.687], [0.396, 7.926, 19.616], [10.827, 7.742, 21.683], [9.083, 7.699, 23.644], [3.407, 6.955, 13.845], [7.334, 2.488, 21.669], [2.164, 8.858, 16.055], [9.085, 1.078, 22.154], [7.228, 2.753, 19.505], [5.588, 6.327, 22.165], [7.337, 3.737, 23.257], [7.493, 6.707, 18.022], [3.843, 1.011, 18.204], [7.674, 5.27, 14.598], [5.581, 0.025, 18.371], [3.836, 8.994, 23.261], [7.338, 5.214, 21.874], [2.087, 10.14, 23.683], [10.871, 2.618, 19.57], [5.584, 10.14, 23.684], [2.083, 7.699, 23.636], [9.087, 4.886, 23.69], [9.112, 5.236, 18.487], [3.631, 2.544, 19.545], [7.336, 8.993, 23.263], [10.595, 4.848, 13.981], [2.086, 6.328, 22.166], [7.336, -0.04, 21.869], [3.833, 7.738, 21.68], [9.028, 6.605, 20.078], [10.673, 5.906, 15.37], [7.299, 9.645, 16.022], [9.195, 9.133, 19.593], [5.68, 10.255, 15.99], [0.498, 1.104, 18.097], [10.827, 6.529, 18.266], [1.772, 2.456, 16.083], [10.587, 7.598, 14.928], [1.411, 3.882, 13.314], [4.155, 8.214, 15.255], [2.588, 0.907, 15.966], [8.322, 6.621, 12.248], [7.621, 8.156, 15.191], [2.614, 3.286, 17.398], [10.663, 3.987, 18.055], [7.512, 6.474, 15.834], [4.27, 1.392, 14.166], [8.617, 0.362, 16.042], [7.529, 5.213, 12.887], [5.775, 6.355, 16.252], [10.539, 9.242, 17.235], [3.17, 1.193, 12.405], [10.552, 2.204, 15.624]]}, "run_times": ["melt and quench of 2 cells with the learned potential PET-MAD, 64 runs (167 atoms): 2,322 to 6,673 s each on 4 vCPUs (AMD EPYC, Intel Xeon).", "r²SCAN relaxation, 127 runs (167 atoms): 107 to 737 s each on 16 vCPUs (AMD EPYC, Intel Xeon).", "HSE06 single point, 4 runs (167 atoms): 471 to 529 s each on 16 vCPUs (AMD EPYC)."]}